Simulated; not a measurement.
{"formula": "Sr3Ag2Ge4", "space_group": "C2/m", "property": "optical response and colour of a metal", "method": {"name": "r²SCAN", "program": "dft", "known_error": "In our tests on 21 metals, its reflectance near 633 nm missed the measured one by 4 percentage points in the median, but by 19 to 28 in copper, TiN and AuAl₂, and in an earlier test by 38 in VN."}, "notes": ["The spectrum is that of independent particles, without local fields or spin–orbit coupling. The free electrons' damping isn't calculated, but taken as 0.1 eV. The transitions between bands are smeared by 0.1 eV, and their lifetimes, which would smooth peaks and dips, are left out.", "A reflectance is a flat surface's at normal incidence, and the colour is that of its mirror reflection in daylight. They and ε are means over polarisations. The film is free-standing and has that mean ε, and the sunlight is AM1.5G. The sphere is far smaller than the wavelength, and a value for a range is a mean over photon energy. The dip is the lowest clear local minimum from 390 to 750 nm, and its place is only rough.", "r²SCAN puts the filled d bands of Ag too high, so any transitions from them begin too low, in a true metal by some tenths of an eV.", "The lowest plasmon is taken as the first energy at which ε₁ rises through zero with an ε₂ under 2, or under 5 if that zero is sharp. The strongest peak of energy loss can lie far higher. Over 8 eV ε₁ often grazes zero, so the plasmon can be many eV wide, and another zero could have counted. Its energy hasn't been tested against measurement."], "structure": {"cell": {"a": 11.982, "b": 4.36, "c": 8.941, "beta": 99.15}, "sites": [["Sr", "2a", 0, 0, 0], ["Sr", "4i", 0.3339, 0, 0.332], ["Ag", "4i", 0.3907, 0, 0.7194], ["Ge", "4i", 0.0534, 0, 0.3947], ["Ge", "4i", 0.281, 0, 0.943]], "relaxed_in": "r²SCAN", "starting_structure": "a calculated one from the Alexandria database"}, "values": {"unscreened_plasma_energy_of_free_electrons_eV": 2.99, "least_unscreened_plasma_energy_over_polarisations_eV": 1.74, "polarisation_of_plasmon_and_onset": "in the direction in which the crystal conducts best", "lowest_plasmon_eV": 12.26, "interband_onset_eV": null, "reflectance_percent": {"450 nm": 44, "550 nm": 41, "633 nm": 40, "650 nm": 40}, "permittivity_at_633_nm": {"ε1": 5.5, "ε2": 12}, "dip_in_reflectance": {"wavelength_nm": 700, "reflectance_percent": 40}, "interband_ε2": {"0.5 eV": 19, "0.75 eV": 16, "1 eV": 19, "1.25 eV": 12, "1.5 eV": 13, "2 eV": 12, "3 eV": 11, "5 eV": 6.0}, "colour_CIELAB": {"L*": 70, "a*": 1, "b*": -3, "C*": 3}, "sunlight_absorbed_by_an_opaque_piece_percent": 56, "daylight_through_a_10_nm_film_percent": 34, "width_of_hyperbolic_range_eV": 0.0, "absorption_of_a_small_sphere_in_water_um2_per_um3": {"400 to 700 nm": 15, "700 to 1350 nm": 6.7}, "mean_interband_ε2_from_800_to_2500_nm": 15}, "ground_state": {"method": "r²SCAN", "program": "dft", "energy_above_hull_meV_per_atom": 24, "magnetic_order": "none"}, "notes_on_the_results": {"notes": ["The free electrons' plasma energy is 2.99 eV (3.9 along b, 2.9 at 40° from a and 1.7 at 49° from c). The plasmon is given for light polarised in the direction in which the crystal conducts best. That polarisation's ε₁ first rises through zero at 1.28 eV, but with an ε₂ of 17 that is too damped to count as a plasmon. The lowest zero that is sharp, or has little loss, is the plasmon at 12.26 eV.", "For light polarised in the direction in which the crystal conducts best, the ε₂ of the transitions between bands is already over 1 at 0.3 eV, the lowest energy that is looked at, so no onset is given. A clear window, in which it stays under 1 just above the plasmon, is looked for only where the plasmon lies under 5 eV.", "At 633 nm, by axis, ε is 1.4 + 15i along b, 7.1 + 14i along c and 7.9 + 7.1i perpendicular to the bc plane. Depending on the polarisation, the reflectance runs from 29 to 48%, a contrast of 19 points.", "The absorption of a small sphere of it in water has no strong, clear peak between 0.5 and 5 eV, but rises to 79 μm² per μm³ by 5 eV. The sphere's plasmon needs ε₁ near −3.5 and a small ε₂.", "From 2.74 eV to 7.00 eV, ε₁ is negative for one polarisation and positive for another, and that is the widest of several such stretches. But to count as hyperbolic it has to be larger in size than ε₂ in both, and no such range is 0.05 eV wide. Within that stretch it comes nearest at 4.52 eV, where ε is −3.0 + 5.5i at 30° from c and 3.0 + 6.4i at 39° from a."]}, "run_times": {"this_property": ["r²SCAN single point with independent-particle optics (9 atoms, 288 k-points, 144-point k-mesh for the optics, 142 bands, k·p interpolation between the k-points): 39 s on 16 vCPUs (AMD EPYC)."]}}